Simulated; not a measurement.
{"formula": "La4C2Se", "space_group": "R-3m", "property": "electric field gradients and quadrupole couplings", "method": {"name": "r²SCAN+rVV10", "program": "dft", "known_error": "In our tests on 74 crystals, 83 quadrupole couplings of various elements lay typically 10% from the measured ones, and within 25% four times in five, though small ones can be far off."}, "notes": ["The gradients are for atoms at rest. Vzz is the tensor's principal value of largest size. A coupling is the size of eQVzz/h, for the isotope's tabulated quadrupole moment Q (Stone, IAEA, INDC(NDS)-0833, 2021). A site's number counts its element's sites in the structure's order."], "caution": "Some of these results are doubtful; see the notes after them.", "values": {"sites": {"La1": {"Vzz_1e21_V_per_m2": -1.31, "asymmetry": 0.0, "Vzz_axis": "along c", "isotope": "139La", "quadrupole_coupling_size_MHz": 6.51, "highest_NQR_line_MHz": 1.39}, "La2": {"Vzz_1e21_V_per_m2": -4.08, "asymmetry": 0.0, "Vzz_axis": "along c", "isotope": "139La", "quadrupole_coupling_size_MHz": 20.3, "highest_NQR_line_MHz": 4.35}, "C": {"Vzz_1e21_V_per_m2": 0.25, "asymmetry": 0.0}, "Se": {"Vzz_1e21_V_per_m2": 3.08, "asymmetry": 0.0}}}, "structure": {"cell": {"a": 3.904, "c": 42.129}, "sites": [["La", "6c", 0, 0, 0.1173], ["La", "6c", 0, 0, 0.2848], ["C", "6c", 0, 0, 0.4199], ["Se", "3a", 0, 0, 0]], "relaxed_in": "r²SCAN+rVV10", "starting_structure": "a calculated one from the Alexandria database"}, "ground_state": {"method": "r²SCAN+rVV10", "program": "dft", "energy_above_hull_meV_per_atom": 42, "magnetic_order": "none"}, "notes_on_the_results": {"notes": ["At C and Se, a coarser mesh of k-points may change the gradient by up to a quarter, or by 0.04 × 10²¹ V/m² where it is small."]}, "run_times": {"this_property": ["r²SCAN+rVV10 single point with electric field gradients, 2 runs (7 atoms): 9 s (1,024 k-points) and 17 s (2,312 k-points) on 16 vCPUs (AMD EPYC)."]}}